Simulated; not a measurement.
{"conductor": "Rh (fcc)", "boundary": "Σ55 (756)[11-2] symmetric tilt boundary", "disorientation_deg": 57.6, "series": ["The resistance of grain boundaries in Rh (fcc): symmetric tilt about [11-2]", "The resistance of the Σ55 (756)[11-2] symmetric tilt boundary in cubic conductors"], "method": "Landauer transmission at zero bias between two semi-infinite perfect crystals, from plane-wave PAW DFT in our DFT code, in r²SCAN, PBEsol and LAK (the meta-GGA of Lebeda, Aschebrock and Kümmel), all on one structure. The junction's potential comes from a slab of 274 atoms, with about 15 Å or more of each crystal, k-points that span 38 Å or more, a Gaussian smearing of 0.1 eV and no search for lower electronic states. Each crystal's potential comes from a bulk run of its own. The plane waves fade out smoothly around 450 eV in r²SCAN, 360 eV in PBEsol and 570 eV in LAK. The conductance per area, G, is averaged over the electrons' energies at 300 K, with the atoms at rest, and is summed over 245 inequivalent k-points in r²SCAN, which the program refined. With G₁ and G₂ the perfect crystals' ballistic conductances, the specific resistance is 1/G − (1/G₁ + 1/G₂)/2, a formula that takes the arriving electrons' directions to be randomised. 1 fΩ m² is 10⁻¹⁵ Ω m². In r²SCAN, PBEsol and LAK we left out the program's second self-consistent run, at 300 K and on refined k-points.", "structure_found_by": "The clean boundary is flat, ordered and at 0 K. 2,050 trials on interatomic potentials, ranked by the learned potential PET-MAD, proposed its forms. r²SCAN relaxed the best in a periodic bicrystal, whose boundaries are about 14 Å apart, and this is the lowest that ended soundly, or the simplest that ties with it. It was then set between two perfect crystals at r²SCAN's lattice, which were held at the offset of that bicrystal's grains, and r²SCAN relaxed the 20 Å between them again, in a slab with about 7 Å or more of each.", "tests": "On 15 ordered grain boundaries in 11 conductors, 25 Å of each crystal in the slab changed the resistance by at most 0.5%. Relaxing a region about 10 Å thicker around each of those boundaries changed its resistance by at most 2%. As a second code, SIESTA with TBtrans repeated 200 of our smaller ordered boundaries in PBEsol, on the same structures and by the same formula. Of those, 95 had a guest, and 183 were drawn at random. It gave no result on 2 more. Our DFT code's whole resistance differed from SIESTA's by a median 1.3%, and by at most 20%.", "lab_check": "This method missed its lab check. As a share of what measured polycrystals show for each boundary crossed, which is itself uncertain by up to twofold, the median resistance of clean coincidence boundaries was about 90% in Al, 20% in Cu and 20% in Ni. Against less certain measurements it was about 50% in Au and 80% in Mo. Aluminium's coherent twin resisted 9 times as much as in its one measurement, in each of two programs. Earlier studies by this method missed too, as real boundaries in bulk metals resisted more than the calculated ones.", "results": {"r²SCAN": {"specific_resistance_fOhm_m2": 0.295, "conductance_per_fOhm_m2": 1.343, "perfect_crystal's_ballistic_conductance_per_fOhm_m2": 2.23, "percent_of_channels_reflected": 39.7, "program's_estimate_of_the_k_sum's_error_in_the_conductance_percent": 0.9}, "PBEsol": {"specific_resistance_fOhm_m2": 0.3, "conductance_per_fOhm_m2": 1.331, "perfect_crystal's_ballistic_conductance_per_fOhm_m2": 2.22, "percent_of_channels_reflected": 39.9, "program's_estimate_of_the_k_sum's_error_in_the_conductance_percent": 0.9}, "LAK": {"specific_resistance_fOhm_m2": 0.289, "conductance_per_fOhm_m2": 1.362, "perfect_crystal's_ballistic_conductance_per_fOhm_m2": 2.25, "percent_of_channels_reflected": 39.4, "program's_estimate_of_the_k_sum's_error_in_the_conductance_percent": 0.9}}, "range_across_methods_as_percent_of_their_mean": 3.7, "resistivity_that_one_such_boundary_across_a_line_every_10_nm_would_add_uOhm_cm": {"r²SCAN": 2.95, "PBEsol": 3.0, "LAK": 2.89}, "copper_calculated_likewise": {"boundary": "Σ55 (756)[11-2] symmetric tilt boundary", "specific_resistance_fOhm_m2": {"r²SCAN": 0.173, "PBEsol": 0.172, "LAK": 0.177}, "this_boundary's_over_that": {"r²SCAN": 1.7, "PBEsol": 1.7, "LAK": 1.6}}, "the_boundary": {"about": "In r²SCAN, for the clean boundary in the periodic bicrystal. A bond joins atoms within 3.24 Å. An atom is disturbed if its neighbours lie, as a root mean square, over a tenth of the shortest bond from their places in either grain.", "lattice_constants_A": [3.801, 3.801, 3.801], "energy_J_m2": 1.23, "excess_volume_A3_per_A2": 0.21, "repeat's_area_A2": 75.7, "the_boundary's_plane_is": "a glide plane", "disturbed_atoms_per_nm2": 31.7, "net_bonds_missing_per_nm2": 10.6, "shortest_distances_A": {"bicrystal": {"Rh–Rh": 2.46}, "bulk": {"Rh–Rh": 2.69}}}, "its_electrons": {"method": "r²SCAN", "percent_reflected_at_0.15_eV_below_the_Fermi_level_at_it_and_0.15_eV_above": [40, 40, 40], "least_and_most_Bader_charge_e": {"between_the_crystals": {"Rh": [-0.02, 0.02]}, "in_the_lower_crystal": {"Rh": 0.0}}}, "structure": {"repeat_in_the_plane_A": [[4.6548, 0.0, 0.0], [1.5516, 16.2733, 0.0]], "lower_crystal": {"fills_the_heights_below_A": 3.731, "vectors_A": [[4.6548, 0.0, 0.0], [1.5516, 16.2733, 0.0], [-2.3274, -1.3314, 0.1812]], "atoms_A": [["Rh", 3.491, 12.871, 6.72]]}, "atoms_between_A": [["Rh", 0.388, 1.626, 3.829], ["Rh", 2.719, 0.297, 4.004], ["Rh", 1.942, 15.239, 4.184], ["Rh", 4.267, 13.907, 4.368], ["Rh", 1.936, 12.573, 4.553], ["Rh", 4.265, 11.243, 4.734], ["Rh", 1.945, 9.91, 4.914], ["Rh", 4.277, 8.583, 5.098], ["Rh", 1.945, 7.253, 5.271], ["Rh", 4.266, 5.921, 5.458], ["Rh", 1.933, 4.59, 5.64], ["Rh", 4.263, 3.257, 5.816], ["Rh", 1.942, 1.925, 5.993], ["Rh", 4.276, 0.593, 6.182], ["Rh", 3.499, 15.537, 6.347], ["Rh", 5.816, 14.201, 6.54], ["Rh", 3.484, 12.866, 6.722], ["Rh", 1.158, 11.525, 6.899], ["Rh", 3.5, 10.197, 7.107], ["Rh", 1.18, 8.871, 7.285], ["Rh", 3.506, 7.548, 7.448], ["Rh", 1.166, 6.227, 7.631], ["Rh", 3.485, 4.88, 7.804], ["Rh", 1.16, 3.54, 7.985], ["Rh", 3.489, 2.207, 8.177], ["Rh", 1.174, 0.881, 8.358], ["Rh", 5.05, 15.848, 8.537], ["Rh", 2.723, 14.523, 8.691], ["Rh", 5.04, 13.167, 8.864], ["Rh", 2.704, 11.817, 9.053], ["Rh", 5.046, 10.48, 9.283], ["Rh", 2.731, 9.165, 9.486], ["Rh", 5.048, 7.865, 9.669], ["Rh", 2.725, 6.533, 9.778], ["Rh", 5.031, 5.18, 9.931], ["Rh", 2.699, 3.825, 10.147], ["Rh", 0.388, 2.483, 10.337], ["Rh", 2.733, 1.177, 10.581], ["Rh", 1.941, 16.152, 10.765], ["Rh", 4.282, 14.816, 10.864], ["Rh", 1.953, 13.485, 10.965], ["Rh", 4.245, 12.109, 11.168], ["Rh", 1.957, 10.771, 11.47], ["Rh", 4.253, 9.555, 11.901], ["Rh", 1.929, 8.2, 11.914], ["Rh", 4.235, 6.845, 11.975], ["Rh", 1.907, 5.527, 12.019], ["Rh", 4.314, 4.076, 12.198], ["Rh", 1.84, 2.647, 12.547], ["Rh", 1.926, 0.114, 13.016], ["Rh", 5.798, 15.074, 13.062], ["Rh", 4.213, 1.512, 13.064], ["Rh", 3.478, 13.704, 13.096], ["Rh", 5.807, 12.47, 13.138], ["Rh", 2.704, 4.334, 14.105], ["Rh", 5.03, 5.568, 14.148], ["Rh", 2.662, 9.649, 14.18], ["Rh", 2.695, 6.937, 14.181], ["Rh", 5.029, 8.25, 14.228], ["Rh", 4.943, 10.784, 14.696], ["Rh", 2.762, 12.213, 15.046], ["Rh", 5.01, 13.664, 15.224], ["Rh", 2.684, 14.982, 15.268], ["Rh", 3.481, 0.064, 15.329], ["Rh", 1.15, 1.418, 15.343], ["Rh", 3.509, 2.635, 15.774], ["Rh", 1.142, 3.973, 16.075], ["Rh", 3.505, 5.348, 16.279], ["Rh", 1.179, 6.68, 16.379], ["Rh", 3.493, 8.016, 16.478], ["Rh", 1.181, 9.314, 16.662], ["Rh", 3.492, 10.62, 16.907], ["Rh", 1.147, 11.962, 17.097], ["Rh", 3.479, 13.316, 17.313], ["Rh", 5.828, 14.67, 17.465], ["Rh", 3.496, 16.002, 17.574], ["Rh", 4.282, 1.029, 17.758], ["Rh", 1.943, 2.344, 17.961], ["Rh", 4.255, 3.681, 18.19], ["Rh", 1.937, 5.03, 18.379], ["Rh", 4.274, 6.387, 18.553], ["Rh", 1.947, 7.711, 18.706], ["Rh", 4.277, 9.017, 18.885], ["Rh", 1.938, 10.344, 19.067], ["Rh", 4.263, 11.677, 19.259], ["Rh", 1.934, 13.016, 19.439], ["Rh", 4.269, 14.364, 19.612], ["Rh", 1.955, 15.685, 19.795], ["Rh", 2.732, 0.735, 19.959], ["Rh", 0.397, 2.061, 20.136], ["Rh", 2.71, 3.389, 20.345], ["Rh", 5.035, 4.73, 20.521], ["Rh", 2.712, 6.064, 20.703], ["Rh", 5.051, 7.401, 20.897], ["Rh", 2.724, 8.73, 21.061], ["Rh", 5.045, 10.062, 21.251], ["Rh", 2.712, 11.393, 21.428], ["Rh", 5.036, 12.726, 21.603], ["Rh", 2.714, 14.058, 21.786], ["Rh", 5.048, 15.389, 21.972], ["Rh", 1.174, 0.446, 22.145], ["Rh", 3.496, 1.774, 22.329], ["Rh", 1.162, 3.106, 22.509], ["Rh", 3.488, 4.437, 22.69], ["Rh", 1.163, 5.77, 22.875], ["Rh", 3.494, 7.103, 23.059], ["Rh", 1.167, 8.434, 23.239], ["Rh", 3.491, 9.763, 23.414]], "upper_crystal": {"fills_the_heights_above_A": 23.513, "vectors_A": [[-4.6548, 0.0, 0.0], [-1.5516, -16.2733, 0.0], [2.3274, 1.3314, 0.1812]], "atoms_A": [["Rh", 2.715, 3.403, 20.342]]}}, "run_times": ["r²SCAN relaxation between two leads, in our DFT code (186 atoms): 27 s on one H100.", "r²SCAN transmission in our DFT code (274 atoms): 370 s on one H100.", "PBEsol transmission in our DFT code (274 atoms): 513 s on one H100.", "LAK transmission in our DFT code (274 atoms): 424 s on one H100."]}